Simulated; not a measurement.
{"formula": "RhTiRuSe4", "space_group": "Cm", "property": "electric field gradients and quadrupole couplings", "method": {"name": "r²SCAN", "program": "dft", "known_error": "In our tests on 74 crystals, none a known magnet or with a U, 83 quadrupole couplings lay typically 10% from the measured ones, but small ones can be far off, and in four salts with nearly degenerate d orbitals Fe's Mössbauer splittings were mostly 1.6 to 3 times too large."}, "notes": ["The gradients are for atoms at rest. Vzz is the tensor's principal value of largest size. A coupling is the size of eQVzz/h, for the isotope's tabulated quadrupole moment Q (Stone, IAEA, INDC(NDS)-0833, 2021). A site's number counts its element's sites in the structure's order.", "The gradients are those of the magnetic state, whose order, uneven filling of the orbitals or slight distortion can give a site a gradient or an asymmetry that the structure's symmetry forbids. Where it makes a site's atoms differ, the largest is given. An NQR line leaves out the hyperfine field of that order, which would split it."], "caution": "Some of these results are doubtful; see the notes after them.", "structure": {"cell": {"a": 12.771, "b": 3.643, "c": 6.2, "beta": 116.24}, "sites": [["Rh", "2a", 0, 0, 0], ["Ti", "2a", 0.4778, 0, 0.3819], ["Ru", "2a", 0.7207, 0, 0.6901], ["Se", "2a", 0.0993, 0, 0.7175], ["Se", "2a", 0.3708, 0, 0.6807], ["Se", "2a", 0.6302, 0, 0.2445], ["Se", "2a", 0.8431, 0, 0.1349]], "relaxed_in": "r²SCAN", "starting_structure": "a calculated one from the Open Quantum Materials Database"}, "values": {"sites": {"Rh": {"Vzz_1e21_V_per_m2": 2.27, "asymmetry": 0.01}, "Ti": {"Vzz_1e21_V_per_m2": -3.81, "asymmetry": 0.34, "Vzz_axis": "at 43° to its shortest bond (to Se)", "isotope": "49Ti", "quadrupole_coupling_size_MHz": 22.8, "highest_NQR_line_MHz": 4.82}, "Ru": {"Vzz_1e21_V_per_m2": 4.96, "asymmetry": 0.41, "isotope": "101Ru", "quadrupole_coupling_size_MHz": 55.2, "highest_NQR_line_MHz": 16.1}, "Se1": {"Vzz_1e21_V_per_m2": -8.47, "asymmetry": 0.65}, "Se2": {"Vzz_1e21_V_per_m2": -5.52, "asymmetry": 0.5}, "Se3": {"Vzz_1e21_V_per_m2": -20.0, "asymmetry": 0.24}, "Se4": {"Vzz_1e21_V_per_m2": 17.5, "asymmetry": 0.71}}}, "ground_state": {"method": "r²SCAN", "program": "dft", "energy_above_hull_meV_per_atom": 61, "magnetic_order": "ferromagnetic", "kind_of_order_is_decided_in_this_method": false}, "notes_on_the_results": {"notes": ["At Rh, Ru, Se1, Se2, Se3 and Se4, a coarser mesh of k-points may change the gradient by up to a quarter, or by 0.04 × 10²¹ V/m² where it is small.", "The remaining notes are on the crystal's structure and ground state.", "The magnetic order is undecided, since the lowest states are too close to rank with confidence. DFT often gives a metal weak moments that the real one lacks, so this one's may not be real."]}, "run_times": {"this_property": ["r²SCAN single point with electric field gradients, 2 runs (7 atoms, spin-polarised): 3.6 min (1,536 k-points) and 7.1 min (3,645 k-points) on 16 vCPUs (AMD EPYC)."]}}